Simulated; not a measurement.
{"formula": "Hf4TaFe5", "space_group": "P4/mmm", "property": "magnetic ground state among collinear orders", "method": {"name": "r²SCAN", "program": "dft", "known_error": "On metals of V to Ni other than oxides and halides in our tests, it told rightly whether a magnet has a net moment or is an antiferromagnet in 82 of 96, made strong magnets' net moments 14% too large on average, and gave moments to 13 of 22 that have no magnetic order. Its competing phases and elements may have used any of our builds. Put on one zero, their energies agreed within 0.13 meV per atom in nine of ten, but about one magnetic run in fifty ended in another state."}, "notes": ["The moments are spins alone, and a site's is that within a sphere whose radius is about 0.4 of its atom's shortest bond.", "A label such as Fe1 counts that element's sites, in the structure's order.", "The values with spin–orbit coupling rest on a further run, with no atom moved and the spins started along c. All the others leave it out.", "r²SCAN puts the magnetic metals Cr, Fe and Co too low in energy beside many of their compounds, so one that has been made can seem unstable, most of all where that element is among its competing phases.", "Plain r²SCAN's moments in the antiferromagnetic metals that we tested were about right where the measured ones are large, but 1 to 2 μB too high where those are about 2 μB or less. Plain r²SCAN also gives moments, small or large, to many metals that have no magnetic order."], "caution": "Some of these results are doubtful; see the notes after them.", "values": {"magnetic_order": "antiferromagnetic", "kind_of_order_is_decided_in_this_method": true, "net_moment_μB_per_formula_unit": 0.0, "site_moments_μB": {"Fe1": [1.06, -1.06], "Fe2": [1.35, -1.35], "Fe3": [1.09, -1.09]}, "with_spin_orbit": {"sizes_of_spin_moments_μB": {"Fe": {"from": 1.07, "to": 1.35}}}, "without_it_on_the_same_k_points": {"sizes_of_spin_moments_μB": {"Fe": {"from": 1.06, "to": 1.34}}}, "list_of_orders": [{"order": "spins opposed in all of the Fe2–Fe2 pairs at 2.89 Å, all of the Fe1–Fe3 pairs at 3.13 Å, none of the Fe1–Fe1 pairs at 3.13 Å and all of the Fe2–Fe3 pairs at 3.15 Å", "energy_meV_per_magnetic_atom": -11.8}, {"order": "spins opposed in all of the Fe2–Fe2 pairs at 2.89 Å, all of the Fe1–Fe3 pairs at 3.13 Å, none of the Fe1–Fe1 pairs at 3.13 Å and half of the Fe2–Fe3 pairs at 3.15 Å", "energy_meV_per_magnetic_atom": -6.7}, {"order": "spins opposed in all of the Fe2–Fe2 pairs at 2.89 Å and all of the Fe2–Fe3 pairs at 3.15 Å (1.0 to 1.3 μB on only 4/5 of the Fe)", "energy_meV_per_magnetic_atom": -6.6}, {"order": "the ground state's order (spins opposed in none of the Fe2–Fe2 pairs at 2.89 Å, none of the Fe1–Fe3 pairs at 3.13 Å, half of the Fe1–Fe1 pairs at 3.13 Å and none of the Fe2–Fe3 pairs at 3.15 Å)", "energy_meV_per_magnetic_atom": -1.7}, {"order": "spins opposed in none of the Fe2–Fe2 pairs at 2.89 Å, all of the Fe1–Fe3 pairs at 3.13 Å, none of the Fe1–Fe1 pairs at 3.13 Å and all of the Fe2–Fe3 pairs at 3.15 Å", "energy_meV_per_magnetic_atom": 0}]}, "structure": {"cell": {"a": 3.11, "c": 15.724}, "sites": [["Hf", "2g", 0, 0, 0.1992], ["Hf", "2g", 0, 0, 0.3996], ["Ta", "1a", 0, 0, 0], ["Fe", "1d", 0.5, 0.5, 0.5], ["Fe", "2h", 0.5, 0.5, 0.0933], ["Fe", "2h", 0.5, 0.5, 0.2978]], "relaxed_in": "r²SCAN", "starting_structure": "a calculated one from the Alexandria database"}, "ground_state": {"method": "r²SCAN", "program": "dft", "energy_above_hull_meV_per_atom": 77}, "notes_on_the_results": {"notes": ["By their coarse meshes of k-points, the list's energies can be several meV off.", "Spins are parallel out to 2.93 Å, and opposed in half of the Fe1–Fe1 pairs at 3.11 Å and in half of the Fe2–Fe2 pairs at 3.11 Å. The spins form alternating (100) layers, 3.1 Å apart.", "This is the lowest state found from 37 collinear starts. The list's distances and energies, per Fe, are from rougher runs with fewer k-points, on the structure relaxed from parallel spins. With the two compared states relaxed and with the full k-points, this state lies 24 meV per Fe below parallel spins. The order that is lowest in the list ends 3.1 meV per Fe above this one. The list leaves out further states, from −2.0 up.", "In its magnetic order, a distortion strains the crystal by up to 0.8%, which is averaged out in the structure that is given.", "In the relaxed state with parallel spins, an ion's moment is under half of its size here, so that difference isn't a coupling of the spins."]}}